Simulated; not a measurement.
{"molecule": "AlMe2(acac)", "what": "The cross section and rate for the ionisation of (acetylacetonato)dimethylaluminium by electrons, with its polarisability, in the gas", "formula": "C7H13AlO2", "ligands": {"Me": "methyl", "acac": "acetylacetonato"}, "about": "Each species is calculated as one molecule in vacuum, in its lowest form found. Molecules are chosen to fill series, and some have never been made.", "series": ["The ions of MMe2(acac), in the gas", "The ions of AlMe2X, in the gas", "The ions of AlMeₙ(acac), in the gas", "The ions of AlMe₃₋ₙ(acac)ₙ, in the gas"], "method": {"structure": "The lowest form found of the neutral, a singlet, from starts that the learned potential OrbMol-v2 proposed. It was relaxed in ωB97X-D3(BJ), in PySCF.", "cross_section": "The binary-encounter-Bethe (BEB) model of Kim and Rudd (Phys. Rev. A 50, 3954), a formula with no fitted constant, on the binding and kinetic energies of Hartree–Fock orbitals from PySCF 2.15.1. Those are in def2-TZVP. The level with the largest share (97%) of the orbital that ωB97X-D3(BJ)'s ion lacks is moved to ωB97M-V's vertical ionisation energy, as is any that lies above that, and the others keep Hartree–Fock's energies, which are often too deep. The rates depend strongly on those levels, so they're rougher than the peak. It's the total over all the ions that a collision gives, but leaves out excitation followed by autoionisation. Orbitals of like energies are listed together. Atoms beyond Ne have that basis uncontracted, and SBKJC core potentials, after Huo and Kim (Chem. Phys. Lett. 319, 576). Ionisation from those cores is left out.", "on_G₀W₀'s_levels": "The same sum, on ωB97X-D3(BJ)'s orbitals in that basis, with their binding energies from PySCF's G₀W₀ (density-fitted, by analytic continuation), and with no level moved. Each estimates a band of the photoelectron spectrum, without spin–orbit coupling, though beyond about 20 eV a real band often breaks up into satellites. Levels that DFT puts deeper than 40 eV only keep DFT's energies, and are marked so. A level's make-up is Löwdin's, in the free atoms' orbitals.", "dipole_and_polarisability": "ωB97M-V without its VV10 term, in PySCF, with all electrons in x2c-TZVPPall and diffuse functions. The polarisability is the electronic part alone, from the dipole in small static fields."}, "checks_against_measurements": ["On 13 measured peak cross sections of main-group molecules (etchants, CO2 and halides of Si, Ga, Ge and Sn), BEB on Hartree–Fock's levels is off by a mean of 1.54 Å² (20.6%), and it misses the limits that were set beforehand (20% in values, 50% in their differences, and 85% of those with the right sign). Its mean signed error is -9.8%, and its largest is 3.71 Å². Its differences between related molecules are 38% off, and 10 of the 11 that are clearly not zero have the right sign. On those 13, BEB on G₀W₀'s levels is off by 22.7%, and misses the limits too. On 7 more (alcohols, oxides of nitrogen and C2H2), which are too few to judge, the two are off by 12.5% and 20.6%, or 16.1% and 19.5% with a rough value for SiMe4.", "The rates, and the cross sections away from the peak, aren't checked.", "On 240 measured photoelectron bands up to 20 eV, of 50 small closed-shell molecules with no metal (matched in order), G₀W₀ is off by a mean of 0.24 eV (1.6%) and at most 1.0 eV, which passes the limit of 3% that was set beforehand. On 58 measured first bands of closed shells, many with heavy atoms, G₀W₀ is off by a mean of 0.15 eV (1.3%) and at most 0.5 eV, which passes the limit of 3% that was set beforehand. Radicals' aren't checked.", "On 16 measured polarisabilities (of hydrides, halides, three metallocenes and OsO4), ωB97M-V is off by a mean of 0.31 Å³ (3.6%), which passes the limit of 6% that was set beforehand, as do its trends. It had no case like this one, so this counts as unchecked."], "vertical_ionisation_energy_eV": {"ωB97M-V": 8.69, "PBE0-D3(BJ)": 8.3, "r²SCAN-D4": 8.08, "B2GP-PLYP-D3(BJ)": 8.56, "CCSD(T)": 8.79}, "Hartree–Fock_orbitals_[binding_eV,kinetic_eV,electrons]": [[9.5, 35.9, 2, "moved to the ionisation energy"], [10.3, 29.4, 2], [11.6, 27.8, 2], [12.4, 59.0, 2], [13.6, 25.7, 6], [13.8, 25.4, 2], [14.2, 50.3, 2], [14.5, 46.2, 2], [15.0, 37.0, 2], [15.3, 33.0, 2], [15.8, 29.1, 2], [16.2, 40.3, 2], [16.7, 32.1, 2], [17.0, 46.1, 2], [17.4, 33.5, 2], [18.8, 38.0, 2], [19.4, 48.8, 2], [21.2, 50.3, 2], [22.6, 47.6, 2], [24.0, 31.8, 4], [26.6, 37.7, 2], [28.2, 40.4, 2], [29.6, 44.8, 2], [38.3, 69.9, 4], [306.2, 435.9, 14], [559.7, 794.3, 4]], "BEB_cross_section_Å²": {"10 eV": 0.228, "12 eV": 0.836, "15 eV": 2.53, "20 eV": 7.05, "30 eV": 14.2, "50 eV": 20.4, "70 eV": 21.9, "100 eV": 21.6, "200 eV": 17.3, "500 eV": 10.3, "1000 eV": 6.25}, "its_peak": {"eV": 78, "Å²": 22.0}, "BEB_rate_coefficient_for_Maxwellian_electrons_m³_per_s": {"kT = 2 eV": {"value": 4.9e-16, "with_the_methods'_highest_and_lowest_ionisation_energies": [4.8e-16, 6.3e-16]}, "kT = 3 eV": {"value": 3.9e-15, "with_the_methods'_highest_and_lowest_ionisation_energies": [3.8e-15, 4.4e-15]}, "kT = 5 eV": {"value": 2.6e-14, "with_the_methods'_highest_and_lowest_ionisation_energies": [2.6e-14, 2.8e-14]}, "kT = 10 eV": {"value": 1.4e-13, "with_the_methods'_highest_and_lowest_ionisation_energies": [1.4e-13, 1.5e-13]}}, "on_G₀W₀'s_levels": {"G₀W₀_levels_[binding_eV,kinetic_eV,electrons,make-up]": [[9.0, 37.0, 2, "70% C 2p"], [9.8, 33.7, 2, "71% C 2p"], [10.8, 62.4, 2, "66% O 2p, 29% C 2p"], [10.9, 30.6, 2, "65% C 2p"], [12.4, 52.5, 2, "58% O 2p, 25% C 2p"], [12.9, 27.6, 4, "56% C 2p, 38% H 1s"], [13.2, 25.4, 4, "58% C 2p, 37% H 1s"], [13.2, 45.9, 2, "51% O 2p, 32% C 2p"], [13.8, 37.0, 2, "43% C 2p, 29% O 2p"], [14.2, 34.9, 2, "57% C 2p, 31% H 1s"], [14.8, 29.6, 2, "56% C 2p, 36% H 1s"], [14.9, 40.9, 2, "52% C 2p, 21% H 1s"], [15.3, 44.6, 2, "53% C 2p, 31% O 2p"], [15.5, 31.8, 2, "56% C 2p, 21% H 1s"], [15.8, 32.6, 2, "59% C 2p, 25% O 2p"], [16.9, 36.5, 2, "53% C 2p, 21% O 2p"], [17.4, 49.2, 2, "43% O 2p, 41% C 2p"], [18.9, 50.5, 2, "46% O 2p"], [19.9, 48.0, 2, "35% C 2p, 27% C 2s"], [21.2, 32.5, 4, "50% C 2s, 38% H 1s"], [23.2, 38.7, 2, "43% C 2s, 31% C 2p"], [24.5, 41.4, 2, "48% C 2s, 22% C 2p"], [25.3, 45.7, 2, "54% C 2s, 21% C 2p"], [32.3, 70.3, 4, "57% O 2s"], [280.1, 435.5, 14, "99% C 1s", "DFT's"], [523.4, 793.8, 4, "100% O 1s", "DFT's"]], "BEB_cross_section_Å²": {"10 eV": 0.184, "12 eV": 0.986, "15 eV": 3.31, "20 eV": 8.75, "30 eV": 16.8, "50 eV": 23.4, "70 eV": 24.9, "100 eV": 24.3, "200 eV": 19.3, "500 eV": 11.4, "1000 eV": 6.9}, "its_peak": {"eV": 74, "Å²": 24.9}, "BEB_rate_coefficient_for_Maxwellian_electrons_m³_per_s": {"kT = 2 eV": 5.9e-16, "kT = 3 eV": 4.8e-15, "kT = 5 eV": 3.2e-14, "kT = 10 eV": 1.7e-13}, "agreement": "Its first level, at 8.96 eV, is 3% above ωB97M-V's vertical ionisation energy. Its peak is 13% above that on Hartree–Fock's levels, and its rate at kT = 3 eV is 23% above theirs."}, "in_ωB97M-V": {"dipole_moment_D": 4.69, "mean_polarisability_Å³": 17.8}, "atoms_in_ωB97X-D3(BJ)_Å": "Al 0.000 0.000 0.000; C -0.155 -1.213 -1.525; H -0.214 -2.271 -1.213; H -1.058 -1.001 -2.125; H 0.708 -1.124 -2.208; C 0.125 1.939 -0.217; H 1.006 2.227 -0.817; H -0.760 2.349 -0.735; H 0.206 2.463 0.751; C -2.462 -1.109 3.160; C -1.189 -0.895 2.387; O -1.332 -0.390 1.223; C 0.052 -1.243 2.947; C 1.272 -1.065 2.272; C 2.569 -1.455 2.926; O 1.374 -0.577 1.096; H -2.980 -0.143 3.265; H -2.284 -1.542 4.153; H -3.123 -1.771 2.580; H 0.070 -1.668 3.950; H 3.222 -0.569 2.975; H 2.426 -1.865 3.933; H 3.077 -2.197 2.291", "run_times": ["ωB97X-D3(BJ) relaxations of a neutral species, with its vibrations, and its single points in four functionals and with spin–orbit coupling, and its ions at that structure, its Hartree–Fock orbitals and its dipole in small fields, in PySCF (23 atoms): 1,393 s on 8 vCPUs (AMD EPYC).", "ωB97X-D3(BJ) single points of a neutral and its cation, with the neutral's Hartree–Fock orbitals and G0W0 levels, in PySCF (23 atoms): 181 s on 8 vCPUs (Intel Xeon)."]}